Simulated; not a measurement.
{"formula": "Sc2VAuN", "space_group": "P4/mmm", "property": "altermagnetism and spin splitting", "method": {"name": "r²SCAN", "program": "dft", "known_error": "Its classing of a given order agreed with a second analysis for all 137 antiferromagnets in our tests, so it is as sure as the calculated order and structure."}, "notes": ["The values leave out spin–orbit coupling.", "The remaining notes are on the crystal's structure and ground state.", "r²SCAN can give a metal moments that are too large, or that the real one lacks, and can choose the wrong order."], "values": {"is_altermagnet": false, "largest_spin_moment_within_a_sphere_μB": 1.43}, "structure": {"cell": {"a": 4.456, "c": 3.911}, "sites": [["Sc", "2e", 0, 0.5, 0.5], ["V", "1a", 0, 0, 0], ["Au", "1c", 0.5, 0.5, 0], ["N", "1b", 0, 0, 0.5]], "relaxed_in": "r²SCAN", "starting_structure": "a calculated one from the Alexandria database"}, "ground_state": {"method": "r²SCAN", "program": "dft", "energy_above_hull_meV_per_atom": 55, "magnetic_order": "antiferromagnetic"}, "notes_on_the_results": {"notes": ["In the calculated order, spins are parallel out to 3.91 Å, and opposed in half of the V–V pairs at 4.46 Å and in half at 5.93 Å. The real crystal's pattern can be another.", "It isn't an altermagnet, since a translation takes one spin's atoms to the other's, which makes the two spins' bands the same at every k-point. None of the orders that were searched is one."]}}